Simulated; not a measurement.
{"formula": "La4CoNi3", "space_group": "Pmm2", "property": "magnetic ground state among collinear orders", "method": {"name": "r²SCAN", "program": "dft", "known_error": "On metals of V to Ni other than oxides and halides in our tests, it told rightly whether a magnet has a net moment or is an antiferromagnet in 82 of 96, made strong magnets' net moments 14% too large on average, and gave moments to 13 of 22 that have no magnetic order. Its competing phases and elements may have used any of our builds. Put on one zero, their energies agreed within 0.13 meV per atom in nine of ten, but about one magnetic run in fifty ended in another state."}, "notes": ["The moments are spins alone, and a site's is that within a sphere whose radius is about 0.4 of its atom's shortest bond.", "A label such as La1 counts that element's sites, in the structure's order.", "r²SCAN puts the magnetic metals Cr, Fe and Co too low in energy beside many of their compounds, so one that has been made can seem unstable, most of all where that element is among its competing phases.", "Plain r²SCAN's moments in the antiferromagnetic metals that we tested were about right where the measured ones are large, but 1 to 2 μB too high where those are about 2 μB or less. Plain r²SCAN also gives moments, small or large, to many metals that have no magnetic order."], "caution": "Some of these results are doubtful; see the notes after them.", "structure": {"cell": {"a": 3.805, "b": 4.327, "c": 11.017}, "sites": [["La", "1a", 0, 0, 0], ["La", "1b", 0, 0.5, 0.27], ["La", "1c", 0.5, 0, 0.5075], ["La", "1d", 0.5, 0.5, 0.7746], ["Co", "1a", 0, 0, 0.717], ["Ni", "1b", 0, 0.5, 0.5653], ["Ni", "1c", 0.5, 0, 0.2076], ["Ni", "1d", 0.5, 0.5, 0.0704]], "relaxed_in": "r²SCAN", "starting_structure": "a calculated one from the Alexandria database"}, "values": {"magnetic_order": "antiferromagnetic", "kind_of_order_is_decided_in_this_method": true, "net_moment_μB_per_formula_unit": 0.0, "site_moments_μB": {"La1": [0.05, -0.05], "La3": [0.04, -0.04], "Co": [1.2, -1.2], "Ni2": [0.04, -0.04]}, "list_of_orders": [{"order": "spins opposed in none of the Co–Co pairs at 3.82 Å, all at 4.38 Å and all at 10.87 Å", "energy_meV_per_magnetic_atom": -1.6}, {"order": "parallel spins", "energy_meV_per_magnetic_atom": 0}, {"order": "the ground state's order (spins opposed in none of the Co–Co pairs at 3.82 Å, all at 4.38 Å and none at 10.87 Å)", "energy_meV_per_magnetic_atom": 0.5}, {"order": "spins opposed in none of the Co–Co pairs at 3.82 Å, none at 4.38 Å and all at 10.87 Å", "energy_meV_per_magnetic_atom": 3.0}, {"order": "spins opposed in all of the Co–Co pairs at 3.82 Å, none at 4.38 Å and none at 10.87 Å", "energy_meV_per_magnetic_atom": 55}]}, "ground_state": {"method": "r²SCAN", "program": "dft", "energy_above_hull_meV_per_atom": 53}, "notes_on_the_results": {"notes": ["By their coarse meshes of k-points, the list's energies can be several meV off.", "Spins are parallel out to 3.81 Å, and opposed in all of the Co–Co pairs at 4.33 Å and in all at 5.76 Å. The spins form alternating (010) layers, 4.3 Å apart.", "This is the lowest state found from ten collinear starts. The list's distances and energies, per Co, are from rougher runs with fewer k-points, on the structure relaxed from parallel spins. With the two compared states relaxed and with the full k-points, this state lies 14.1 meV per Co below parallel spins. The order that is lowest in the list ends 0.3 meV per Co above this one. The list leaves out further states, from +39 up.", "This order ends lower than in the list, after a relaxation that strains the crystal by up to 1.3% and shifts atoms by up to 0.08 Å."]}}